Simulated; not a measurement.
{"formula": "Rb2NaAgSe2", "space_group": "Ibam", "property": "band gap", "method": {"name": "HSE06, without phonons or spin–orbit coupling, but for the values that name the coupling", "program": "dft", "known_error": "In our tests on 80 compounds of Cu or Ag, HSE06 missed the measured gap by 0.35 eV on average, and was usually too narrow."}, "notes": ["Coordinates of k are in the reciprocal axes of the conventional cell."], "values": {"band_gap_eV": 2.14, "gap_type": "indirect", "valence_top_at": "zone-boundary point k = (0, 1, 0)", "conduction_bottom_at": "Γ", "least_direct_gap_eV": 2.18, "least_direct_gap_at": "Γ", "band_gap_with_spin_orbit_eV": 2.08}, "structure": {"cell": {"a": 6.673, "b": 15.523, "c": 6.655}, "sites": [["Rb", "8j", 0.2441, 0.3284, 0], ["Na", "4a", 0, 0, 0.25], ["Ag", "4b", 0.5, 0, 0.25], ["Se", "8j", 0.2412, 0.6025, 0]], "relaxed_in": "r²SCAN+rVV10", "starting_structure": "a calculated one from the Alexandria database"}, "ground_state": {"method": "r²SCAN+rVV10", "program": "dft", "energy_above_hull_meV_per_atom": 13, "band_gap_eV": 1.64, "magnetic_order": "none"}, "notes_on_the_results": {"notes": ["The gap with spin–orbit coupling is HSE06's, less the 0.06 eV that the coupling takes from the gap in r²SCAN on this structure."]}, "run_times": {"this_property": ["HSE06 single point with band energies (12 atoms, 32 k-points, bands at 3 k-points): 30 s on 16 vCPUs (Intel Xeon).", "r²SCAN single point, 2 runs (12 atoms): 11 s (32 k-points) and 13 s (120 k-points) on 4 vCPUs (Intel Xeon).", "r²SCAN single point with band energies (12 atoms, 32 k-points, bands at 60 k-points): 8 s on 16 vCPUs (Intel Xeon).", "r²SCAN single point with band energies (12 atoms, 32 k-points, bands at 15 k-points): 14 s on 4 vCPUs (Intel Xeon).", "r²SCAN+SOC single point with band energies (12 atoms, 32 k-points, with a search for the band edges over many further k-points): 22 s on 16 vCPUs (Intel Xeon).", "Together these used 19 vCPU-minutes.", "Of these, the runs added for a study of the band edges with spin–orbit coupling (methods run: r²SCAN, r²SCAN+SOC) used 11 vCPU-minutes.", "A calculation may also rest on runs that weren't added for it."]}}